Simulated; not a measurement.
{"material": "amorphous Si₇₃La₁₂Al₁₀B₅ oxide", "family": "silicate glasses and oxynitrides", "design": {"base": "Si", "second": "La", "second_percent": 12, "third": "Al", "third_percent": 10, "fourth": "B", "fourth_percent": 5, "nitrogen": 0}, "nominal_atomic_percent": {"Al": 3.49, "B": 1.75, "La": 4.19, "O": 65.1, "Si": 25.48}, "method": "The learned potential PET-MAD-S 1.6 cooled 6 melts of about 100 atoms (starting temperature 4300 to 4500 K) at 120 K/ps, with its pressure corrected to DFT's, to 45% of their starting temperature, and then to 300 K in a few ps. r²SCAN+rVV10 then relaxed each glass's atoms and volume at 0 K. Springs kept the hot anions from pairing. So fast a quench leaves more disorder than a real glass has, and the composition may really crystallise or unmix. VASP then calculated the cells in r²SCAN+rVV10 at one k-point, without spin. A cell counts as relaxed if no force is over 0.15 eV/Å. A learned potential proposes how the ions follow a strain or a field, and directions in which it slides are pinned. That can leave one cell's modulus a fifth too high. The moduli are Voigt's averages, an upper bound. Neighbours are counted within 1.32 times the cation's usual distance to its three nearest anions, and their means are over the cations. The mean bond length averages each kind of bond's median. The formation energy is from the elements' crystals and molecules, whose runs had their own cutoff and k-meshes, with no correction. ε∞ and the Born charges are plain r²SCAN's. The spectrum is VASP's r²SCAN+U, with a U of 3 eV on La's 4f shell, in Dudarev's form. It is of independent electrons on a 2×2×2 mesh, with the empty bands raised by HSE06's shift from r²SCAN+U's levels. Tauc's line is fitted where α is 30,000 to 200,000 per cm, and no gap is given where it ends well below the cells' lowest transitions. The index is at 633 nm, from ε∞ in a finite field, with that spectrum's dispersion.", "check_against_measurements": {"summary": "Against measurements on dense films and bulk glasses of oxides and oxynitrides, this method's mean error, and its root-mean-square error in a change, were: density 1% low and 5% (45 cases); Young's modulus 18% low and 21% (29 cases); index 1% high and 3% (34 cases); dielectric constant κ 3% low and 37% (76 cases); Tauc gap 13% low and 23% (31 cases, and 1 with no value). Over amorphous materials of all sorts, they were 1% high and 2% for 50 bond lengths, and 1% high and 13% for 53 coordination numbers. No formation energy or thermal conductivity was compared. Those cases had no U on La, so the Tauc gap and the index with it haven't been compared with measurements.", "properties": {"density": {"bar": "met", "least_change_taken_as_resolved": "12%"}, "Young's modulus": {"bar": "missed, with an error in a change of 21% (23% among films), against a bar of 11% and 64% for predicting no change", "least_change_taken_as_resolved": "26%"}, "refractive index": {"bar": "missed, with an error in a change of 4.1% among films, against a bar of 3.5% and 19% for predicting no change", "least_change_taken_as_resolved": "7%"}, "dielectric constant κ": {"bar": "missed, with an error in a change of 37% (45% among films), against a bar of 15% and 90% for predicting no change", "least_change_taken_as_resolved": "57%"}, "Tauc gap": {"bar": "missed, with an error in a change of 23%, against a bar of 9% and 39% for predicting no change", "least_change_taken_as_resolved": "26%"}, "mean bond length": {"bar": "missed, with an error in a change of 2.7% among films, against a bar of 2% and 22% for predicting no change", "least_change_taken_as_resolved": "4%"}, "mean coordination number": {"bar": "missed, with an error in a change of 13% (15% among films), against a bar of 10% and 69% for predicting no change", "least_change_taken_as_resolved": "17%"}}}, "density_g_per_cm3": {"mean": 2.793, "standard_error": 0.041, "cells": 6}, "youngs_modulus_gpa": {"mean": 64.65, "standard_error": 1.662, "cells": 6}, "refractive_index": {"mean": 1.55, "standard_error": 0.012, "cells": 4}, "static_dielectric_constant": {"mean": 5.905, "standard_error": 0.36, "cells": 4}, "tauc_gap_ev": {"mean": 6.557, "standard_error": 0.096, "cells": 4}, "mean_coordination": {"mean": 4.234, "standard_error": 0.022, "cells": 6}, "mean_bond_length_angstrom": {"mean": 1.788, "standard_error": 0.007, "cells": 6}, "formation_energy_ev_per_atom": {"mean": -3.067, "standard_error": 0.007, "cells": 6}, "reuss_lower_bound_on_youngs_modulus_gpa": 58.791, "neighbours": {"Al": {"O": {"number": 4.19, "median_distance_angstrom": 1.762}}, "B": {"O": {"number": 3.0, "median_distance_angstrom": 1.37}}, "La": {"O": {"number": 6.2, "median_distance_angstrom": 2.538}}, "O": {"Al": {"number": 0.226, "median_distance_angstrom": 1.762}, "B": {"number": 0.077, "median_distance_angstrom": 1.37}, "La": {"number": 0.397, "median_distance_angstrom": 2.538}, "Si": {"number": 1.569, "median_distance_angstrom": 1.623}}, "Si": {"O": {"number": 4.0, "median_distance_angstrom": 1.623}}}, "spectrum": {"note": "Near and below the gap it includes the defect states that so fast a quench leaves.", "photon_energy_ev": [5.6, 6.1, 6.6, 7.1, 7.6, 8.1, 8.6, 9.1, 9.6], "epsilon_2": [0.0, 0.004, 0.02, 0.107, 0.294, 0.579, 1.024, 1.158, 1.381]}, "notes_on_the_results": {"remarks": ["HSE06's highest filled and lowest empty levels at Γ, which may be a defect's, lie 6.03, 5.90, 6.08, 5.73 eV apart in the cells. It puts the six levels on each side of the gap 1.19 eV further apart, on average, than r²SCAN+U does.", "Tauc's line is fitted to the cells' mean r²SCAN+U spectrum of independent electrons, raised by that much, where α is 30,000 to 200,000 cm⁻¹. α first reaches 10,000 cm⁻¹ at 6.90 eV and 100,000 cm⁻¹ at 7.90 eV.", "The cells' own indices are 1.555, 1.521, 1.544, 1.577, and those cells' mean density is 2.790 g/cm³."]}, "run_times": ["melt and quench on the learned potential PET-MAD-S 1.6 (with VASP's single points, to correct its pressure), 6 runs (98 to 103 atoms): 6,355 to 7,536 s each on 4 vCPUs (AMD EPYC).", "r²SCAN+rVV10 relaxation in VASP, 6 runs (98 to 103 atoms): 402 to 936 s each on 16 vCPUs (AMD EPYC, Intel Xeon).", "r²SCAN response to a field in VASP, 4 runs (98 to 100 atoms): 1,456 to 2,805 s each on 16 vCPUs (AMD EPYC, Intel Xeon).", "r²SCAN+rVV10 force constants in VASP, 4 runs (98 to 100 atoms): 565 to 857 s each on 16 vCPUs (AMD EPYC, Intel Xeon).", "r²SCAN+rVV10 elastic constants in VASP, 6 runs (98 to 103 atoms): 1,068 to 1,400 s each on 16 vCPUs (AMD EPYC, Intel Xeon).", "HSE06 levels in VASP, 4 runs (98 to 100 atoms): 184 to 260 s each on 16 vCPUs (AMD EPYC, Intel Xeon).", "r²SCAN response to a field in VASP (again, by damped steps, as the Born charges had missed their sum rule) (98 atoms): 1,667 s on 16 vCPUs (Intel Xeon).", "r²SCAN+U levels in VASP, 4 runs (98 to 100 atoms): 170 to 252 s each on 4 vCPUs (AMD EPYC, Intel Xeon).", "r²SCAN+U optical spectrum in VASP, 4 runs (98 to 100 atoms): 578 to 1,432 s each on 16 vCPUs (AMD EPYC, Intel Xeon)."]}